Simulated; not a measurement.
{"step": "AlH3(N(CH3)3)* → AlH3* + N(CH3)3*", "covered_by": "acac*, 2 in the cell, or 1.1 a nm²", "abbreviations": {"acac": "acetylacetonate, C5H7O2"}, "face": "θ-CuAl₂(001)", "about": "Part of a network of reactions for the thermal atomic layer deposition of CuAl2 on itself. The slab was cut from the crystal at rev-vdW-DF2's lattice (a = 6.044, c = 4.870 Å), and is 7.1 Å thick, with its lowest 55% of atoms held and Al outermost. In rev-vdW-DF2 it had the lowest surface energy of 29 endings of 9 low-index faces that aren't polar, each in its smallest cell, at chemical potentials midway between those of the film's equilibria with its two neighbouring solids. In rev-vdW-DF2's tests of this slab with Cl, CO and an adatom, a finer k-mesh than the energies' moved an energy of adsorption by up to 0.07 eV (5.8%), a wider cell (where the site was the same) by 0.02 eV (1.8%), and more held layers by 0.10 eV (8.0%), where the percentages are of those energies' mean size. The film is taken to be this form of the crystal, though it may grow in another, or be amorphous.", "method": "Plane-wave PAW DFT in our DFT code. rev-vdW-DF2 made the structures and vibrations, from starts that learned potentials proposed, and r²SCAN+rVV10, optB88-vdW and RPBE are single points on those structures. optB88-vdW is close kin to rev-vdW-DF2, so their agreement shows little. RPBE has no dispersion, so it binds large fragments too weakly, to the slab and to each other. A star marks what is adsorbed. Energies are electronic, with no zero-point energy unless they say so. PET-MAD ran with D3 dispersion. The slab is Al80Cu30, with its lowest 60 atoms held, in a cell of 1.83 nm² by 27.5 Å, with a dipole correction. Its k-mesh is 2×2 shifted for structures and 3×3 for energies, which are extrapolated from a Gaussian smearing of 0.2 eV. Each energy had a search for lower electronic states. rev-vdW-DF2's also tested for a magnet, and the other methods have spin only where it found one. In a bond or a structure the slab's atoms are marked (s) and the layer's (l), and z is from the slab's highest atom under the layer alone. Atoms count as bonded within 1.22 times the sum of their covalent radii plus 0.1 Å, and hollows of different stacking aren't told apart. Wavenumbers are with the slab held still, so by the reduced mass the stretch of a bond to one of its atoms is too low, by up to about half where that atom is much the lighter. The layer is held still too, so the stretch of a heavy atom's bond to one of its light atoms can be several times too low. The layer's copies are spectators, and whatever the equation names is added to them. Every structure has that same count, which stay whole on the slab but are arranged anew, and its energy is taken against the layer alone, as its own search arranged it, which needn't be the lowest way. What is added can squeeze the spectators into the rest of a small cell, which can cost more than on a wide face at this coverage. Only a metal atom that is added, bare or in a complex, may bond to spectators, and not if one of its ligands is their like. Any other bond to one counts as another species, and so as another step. Whether such a layer would form, or last at a process's temperature, isn't tested here. Each reactant and product is at its lowest found, in a cell of its own with the whole layer. But AlH3(N(CH3)3)* was sought by landing the free molecule, so a lower form may lie behind a barrier. A path may pass through such a form, and the values still count from the given one.", "the_layer_alone_in_rev-vdW-DF2": {"copies_by_their_bonds": {"C to 1 Al; O to 1 Al; O to 2 Al": 1, "C to 1 Al; O to 2 Al (×2)": 1}}, "search": "The learned potential PET-MAD began 18 scans and 40 guesses with the bonds half made, tried tops in 96 further arrangements of the spectators, and refined the lowest. DFT tried 3 of its lowest paths, and a lower one may exist. Moves between sites, of the spectators too, are taken to be faster than the step.", "known_errors": ["Against 15 barriers of small molecules on Ru, Rh, Ir and NiAl, derived from measurements (three are those of functionals that match molecular beams, one of them RPBE), the mean absolute error was 0.41 eV (46% of the mean size) in rev-vdW-DF2, 0.50 (55%) in r²SCAN+rVV10, 0.35 (39%) in optB88-vdW and 0.16 (18%) in RPBE. On average rev-vdW-DF2 put the 7 from the gas 0.56 eV (77%) too low, the 5 splittings on the surface 0.29 eV (31%) too low and the 3 recombinations 0.28 eV (22%) too high. In rev-vdW-DF2, 29 differences between them of over 0.2 eV (0.87 on average) were 58% off, and 86% had the right sign. So rev-vdW-DF2 missed our pass mark (0.2 eV and 25%, with differences under 50% off and 85% right in sign). RPBE met it. Trends between faces are barely tested. No measured case had a halogen, a precursor or a large ligand, or was on Mo or a silicide.", "In all 26 whole reactions that were checked against tabulated enthalpies (of metal halides, carbonyls and RuO₄), all four methods put the way from the gaseous precursor to the film too far uphill, by a mean 1.6 to 1.9 eV a molecule (47% to 57% of the mean size). Their spread doesn't show this error, and how it's shared among the steps is unknown.", "That check is of clean faces. Among spectators only two values were checked, water's binding among O on Ru and CO's barrier to burning among O on Rh (with 0.44 of a layer, against the measured 0.5), and the mean absolute error was 0.18 eV (20% of the mean size) in rev-vdW-DF2, 0.33 (37%) in r²SCAN+rVV10, 0.18 (21%) in optB88-vdW and 0.27 (30%) in RPBE. These are too few for a pass.", "A lower arrangement may exist. A fragment that is no step's reactant has seldom had such a start.", "Of 161 random states and tops on covered faces, a search twice as long from another seed found one lower by over 0.1 eV for 29 (18%), by 1.12 eV at most, and only a higher one for 25. It found one for 1 of the 2 that had none.", "In 14 random cases with no spin in the narrower cells, VASP's r²SCAN+rVV10 gave the saddles' heights over their two ends within 0.008 eV of this program's on average (1.0% of their mean size), and 0.04 eV at worst."], "outcome": "On the lowest proposed path DFT couldn't converge this step's saddle, so the barrier is only an estimate, which may be too high or too low. The top is no stationary point: DFT relaxed it with its reacting coordinates held where PET-MAD's path was highest, and with springs on any other bond within the adsorbate that was about to part. Its distances from the slab were held too, as a first relaxation slid away from that point or was otherwise unsound. ", "top_above_the_reactants_eV": {"clean": {"rev-vdW-DF2": 0.82, "r²SCAN+rVV10": 0.97, "optB88-vdW": 0.81, "RPBE": 0.73}}, "top_above_the_free_molecule_eV": {"clean": {"rev-vdW-DF2": -0.93, "r²SCAN+rVV10": -1.03, "optB88-vdW": -0.91, "RPBE": -0.31}}, "entrance": "PET-MAD pressed the molecule through the layer onto the slab and lifted it off in several ways, and DFT relaxed only the highest point of the lowest one or two, with the height of its centre held and springs that keep its bonds from stretching far, which can raise it. A point whose layer then moved by over 0.8 Å is passed over, so the easiest way in may be lower. It lay 3.6 Å from the slab, and at -0.41 eV against the free molecule in rev-vdW-DF2. So no clear barrier over the gas was seen, but the potential may hide one further in. The layer moved by up to 0.6 Å in that relaxation, so a point further in may lie higher.", "in_rev-vdW-DF2": {"apart": {"AlH3(N(CH3)3)*": "Al to 4 Al and 1 Cu; H to 1 Al (×3)"}, "at_the_top": {"bonds_to_the_slab_Å": {"Al1–Cu(s)": [2.46], "Al1–Al(s)": [2.62, 2.73, 2.75, 2.75], "H15–Al(s)": [1.75], "H16–Al(s)": [1.79], "H17–Al(s)": [1.78]}, "own_bonds_Å": {"C2–N6": 1.46, "N6–C7": 1.46, "N6–C11": 1.45, "Al1–H15": 1.81, "Al1–H16": 1.77, "Al1–H17": 1.76}, "bader_charge_e": -0.9, "bader_charges_e": {"Al1": 1.57, "C2": 0.34, "N6": -0.96, "C7": 0.33, "C11": 0.33}, "work_function_eV": {"the_layer_alone": 3.69, "with_it": 3.61}, "wavenumbers_cm-1": "28i 31 43 62 85 101 217 230 258 265 275 291 375 415 418 514 577 690 820 944 1023 1031 1034 1063 1081 1084 1136 1164 1179 1212 1248 1253 1262 1387 1390 1416 1427 1429 1434 1445 1455 1459 2796 2806 2820 2923 2962 2973 2994 3009 3030", "to_the_nearest_spectators_Å": ["H3–C(l) 2.79", "H16–H(l) 3.13"], "structure_Å": "Al1 0.00 0.00 1.01; C2 0.55 2.70 4.93; H3 0.39 3.76 4.69; H4 1.63 2.50 4.94; H5 0.16 2.52 5.96; N6 -0.11 1.85 3.95; C7 -1.52 2.17 3.84; H8 -2.06 2.01 4.81; H9 -1.65 3.22 3.54; H10 -1.99 1.54 3.08; C11 0.11 0.45 4.28; H12 -0.43 -0.19 3.56; H13 1.18 0.21 4.23; H14 -0.27 0.19 5.29; H15 1.74 -0.37 1.33; H16 -0.25 -1.72 1.34; H17 -1.75 0.13 1.20; Cu(s) 0.06 -0.13 -1.45; Al(s) 2.42 -0.06 -0.26; Al(s) -0.04 -2.42 -0.30; Al(s) 0.14 2.32 -0.21; Al(s) -2.32 -0.30 -0.43; C(l) 1.09 5.24 2.42; H(l) -2.24 -3.53 2.93"}}, "notes": ["Some of the clean face's values are from a cell of another width."], "run_times": ["a search for a fragment's layers with the learned potential PET-MAD (250 atoms): 6,349 s on 16 vCPUs (AMD EPYC).", "anneals by molecular dynamics, and relaxations with a learned potential, and not DFT (138 atoms): 85 s on one shared H100.", "relaxations with a learned potential, and not DFT (138 atoms): 3 s on one shared H100.", "rev-vdW-DF2 relaxation of a slab in our DFT code, 5 runs (138 atoms): 132 to 408 s each on 16 vCPUs (AMD EPYC, Intel Xeon).", "rev-vdW-DF2 single point on a slab in our DFT code, with a search for lower electronic states, 3 runs (138 to 155 atoms): 56 to 354 s each on 16 vCPUs (AMD EPYC, Intel Xeon).", "a search for a fragment's poses with the learned potential PET-MAD (127 atoms): 2,120 s on 16 vCPUs (Intel Xeon).", "a search for a step's saddles with the learned potential PET-MAD, 2 runs (127 to 155 atoms): 2,252 to 2,275 s each on 16 vCPUs (AMD EPYC).", "a search for a fragment's poses among spectators with the learned potential PET-MAD (155 atoms): 1,604 s on 16 vCPUs (AMD EPYC).", "rev-vdW-DF2 search for a saddle and its ends in our DFT code, with the learned potential PET-MAD choosing the steps, 2 runs (155 atoms): 4,863 to 6,084 s each on 16 vCPUs (Intel Xeon).", "r²SCAN+rVV10 single point on a slab in our DFT code, with a search for lower electronic states, 2 runs (138 to 155 atoms): 199 to 225 s each on 16 vCPUs (AMD EPYC).", "optB88-vdW single point on a slab in our DFT code, with a search for lower electronic states, 2 runs (138 to 155 atoms): 88 to 96 s each on 16 vCPUs (AMD EPYC).", "RPBE single point on a slab in our DFT code, with a search for lower electronic states, 2 runs (138 to 155 atoms): 58 to 77 s each on 16 vCPUs (AMD EPYC).", "rev-vdW-DF2 relaxation of a held top in our DFT code, with the learned potential PET-MAD choosing the steps (155 atoms): 169 s on 16 vCPUs (AMD EPYC).", "rev-vdW-DF2 force constants of an adsorbate by finite differences in our DFT code, 3 runs (155 atoms): 727 to 874 s each on 16 vCPUs (AMD EPYC)."]}